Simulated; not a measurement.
{"material": "Tl(0001) on ZrSi₂(001) (C49 structure)", "family": "metal films on silicides and a germanide", "design": {"metal": "Tl(0001)", "substrate": "ZrSi2(001)"}, "interface": "Tl(0001) on ZrSi₂(001) (C49 structure)", "metal_structure": "hcp", "model": "A clean film on a clean face, at 0 K. It is strained to a common cell with at least six of its atoms to a layer, and never to a smaller one or a multiple of that, even where the two lattices match, so it usually meets the face at many different sites. The work of adhesion is the work to part them, or twice the metal's surface energy if that is less. The contact angle follows from it by the Young–Dupré equation.", "method": "r²SCAN+rVV10 with PAW at 450 eV, in the DFT code. The learned potential PET-MAD searched for the face's reconstruction and the film's placing, and DFT relaxed the lowest that it found, with the ceramic's lower half held and the film's outer layers rigid. There is no dipole correction. Each material's crystal and surface energy, and an insulator's band edges, were calculated once beforehand, and aren't among this design's timed runs.", "check_against_measurements": {"summary": "No measurement of wetting was found for these crystals, so the values are unchecked. On insulating oxides and halides, the same method's changes were 0.73 J/m² off, against 0.84 for predicting none.", "properties": {}}, "known_limit": "The work to part is the strained film's, while the metal's surface energy is the unstrained one. The contact angle, the cap on the work of adhesion and any interface energy therefore mix the two, and may be biased where the strain changes the film's area by over 5%, as it does in this cell. The size of that bias wasn't calculated.", "work_of_adhesion_J_per_m2": 0.94, "work_to_part_J_per_m2": 1.24, "work_to_part_before_sides_relax_J_per_m2": 1.31, "work_to_part_by_PET_MAD_J_per_m2": 1.02, "given_back_as_sides_relax_J_per_m2": {"film": 0.06, "ceramic": 0.02}, "contact_angle_degrees": 0, "metal_surface_energy_J_per_m2": 0.47, "ceramic_surface_energy_mean_of_both_faces_J_per_m2": 1.75, "first_layer_above_highest_ceramic_atom_angstrom": 2.51, "first_layer_to_nearest_ceramic_atom": {"Tl–Zr": {"least_angstrom": 3.09, "mean_angstrom": 3.54, "film_atoms": 11, "film_atoms_near_the_least": 5, "near_means_within_angstrom": 0.35}, "Tl–Si": {"least_angstrom": 2.81, "mean_angstrom": 3.06, "film_atoms": 11, "film_atoms_near_the_least": 9, "near_means_within_angstrom": 0.35}}, "in_the_top_angstrom_of_a_cell_of_the_bare_face": "2 Si and 1 Zr", "area_angstrom2": 109.1, "film_principal_strains": [0.0024, -0.0612], "angle_as_laid_between_film_shortest_in_plane_bond_and_face_shortest_repeat_degrees": 24.1, "k_mesh": [3, 2, 1], "crystals": ["ZrSi₂ is indexed in Cmcm, with a = 3.685 Å, b = 14.809 Å, c = 3.661 Å, as DFT relaxed it. It started from the Crystallography Open Database's entry 1532424, which PET-MAD relaxed first."], "structure_relaxed_by_PET_MAD": {"cell_angstrom": [[-8.52, -3.576, 0.0], [4.961, -10.727, 0.0], [0.0, 0.0, 31.677]], "elements": ["Zr", "Zr", "Zr", "Zr", "Si", "Si", "Si", "Si", "Si", "Si", "Si", "Si", "Zr", "Zr", "Zr", "Zr", "Si", "Si", "Si", "Si", "Si", "Si", "Si", "Si", "Zr", "Zr", "Zr", "Zr", "Si", "Si", "Si", "Si", "Si", "Si", "Si", "Si", "Zr", "Zr", "Zr", "Zr", "Si", "Si", "Si", "Si", "Si", "Si", "Si", "Si", "Zr", "Zr", "Zr", "Zr", "Si", "Si", "Si", "Si", "Si", "Si", "Si", "Si", "Zr", "Zr", "Zr", "Zr", "Si", "Si", "Si", "Si", "Si", "Si", "Si", "Si", "Tl", "Tl", "Tl", "Tl", "Tl", "Tl", "Tl", "Tl", "Tl", "Tl", "Tl", "Tl", "Tl", "Tl", "Tl", "Tl", "Tl", "Tl", "Tl", "Tl", "Tl", "Tl", "Tl", "Tl", "Tl", "Tl", "Tl", "Tl", "Tl", "Tl", "Tl", "Tl", "Tl", "Tl", "Tl", "Tl", "Tl", "Tl", "Tl", "Tl", "Tl", "Tl", "Tl", "Tl"], "positions_angstrom": [[-4.159, -10.356, 5.695], [-3.269, -6.781, 5.695], [-2.379, -3.205, 5.695], [3.472, -10.356, 5.695], [-0.818, -5.492, 5.5], [0.072, -1.917, 5.5], [-2.597, -12.644, 5.5], [-1.707, -9.068, 5.5], [-5.762, -8.059, 5.736], [-4.872, -4.483, 5.736], [0.978, -11.634, 5.736], [1.868, -8.059, 5.736], [0.578, -3.941, 7.399], [-7.052, -3.941, 7.399], [-1.202, -11.092, 7.399], [-0.312, -7.516, 7.399], [-2.962, -8.755, 7.464], [-2.073, -5.18, 7.464], [-1.183, -1.604, 7.464], [-3.852, -12.33, 7.464], [2.254, -6.256, 7.385], [-5.376, -6.256, 7.385], [-4.486, -2.681, 7.385], [1.364, -9.832, 7.385], [-4.187, -10.349, 9.293], [-3.298, -6.773, 9.293], [-2.408, -3.198, 9.293], [3.443, -10.349, 9.293], [-0.587, -5.549, 9.293], [0.302, -1.974, 9.293], [-2.366, -12.7, 9.293], [-1.477, -9.125, 9.293], [-5.813, -8.046, 9.293], [-4.923, -4.47, 9.293], [0.928, -11.622, 9.293], [1.818, -8.046, 9.293], [0.626, -3.953, 11.113], [-7.006, -3.952, 11.111], [-1.152, -11.104, 11.115], [-0.262, -7.53, 11.107], [-2.988, -8.744, 11.142], [-2.11, -5.175, 11.141], [-1.21, -1.594, 11.152], [-3.879, -12.331, 11.151], [2.262, -6.259, 11.081], [-5.368, -6.253, 11.086], [-4.48, -2.686, 11.09], [1.378, -9.837, 11.09], [-4.168, -10.35, 13.001], [-3.288, -6.779, 13.024], [-2.4, -3.207, 13.012], [3.46, -10.352, 13.04], [-0.603, -5.553, 12.958], [0.314, -1.972, 12.97], [-2.361, -12.709, 12.977], [-1.478, -9.122, 12.966], [-5.827, -8.041, 12.991], [-4.958, -4.474, 13.009], [0.91, -11.616, 13.007], [1.796, -8.046, 12.998], [0.581, -3.962, 14.76], [-7.029, -3.955, 14.808], [-1.182, -11.09, 14.775], [-0.293, -7.516, 14.762], [-2.788, -8.81, 14.908], [-1.885, -5.23, 14.934], [-1.008, -1.696, 14.906], [-3.655, -12.321, 14.921], [2.185, -6.239, 14.628], [-5.472, -6.266, 14.677], [-4.553, -2.661, 14.666], [1.277, -9.806, 14.674], [-6.522, -7.258, 17.522], [-12.558, -8.56, 16.882], [-9.807, -6.386, 17.585], [-6.056, -10.628, 17.31], [-3.441, -8.231, 17.606], [-9.3, -9.605, 17.637], [-5.306, -13.876, 16.818], [-2.812, -11.547, 17.641], [-8.632, -12.904, 17.529], [-2.218, -14.786, 17.982], [-8.054, -16.115, 17.438], [-7.878, -8.679, 20.523], [-5.244, -6.362, 20.42], [-11.147, -7.767, 20.418], [-7.279, -11.922, 20.436], [-4.693, -9.666, 20.51], [-10.54, -10.978, 20.584], [-6.695, -15.159, 20.418], [-4.076, -12.931, 20.443], [-9.944, -14.173, 20.586], [-3.527, -16.191, 20.613], [-0.793, -13.807, 20.619], [-6.158, -8.237, 23.419], [-12.03, -9.537, 23.419], [-9.383, -7.262, 23.419], [-5.579, -11.488, 23.419], [-2.932, -9.212, 23.419], [-8.805, -10.512, 23.419], [-5.001, -14.738, 23.419], [-2.354, -12.463, 23.419], [-8.226, -13.763, 23.419], [-1.775, -15.713, 23.419], [-7.648, -17.014, 23.419], [-8.115, -8.67, 26.177], [-5.468, -6.395, 26.177], [-11.341, -7.695, 26.177], [-7.537, -11.921, 26.177], [-4.89, -9.646, 26.177], [-10.762, -10.946, 26.177], [-6.958, -15.172, 26.177], [-4.311, -12.896, 26.177], [-10.184, -14.196, 26.177], [-3.733, -16.147, 26.177], [-1.086, -13.871, 26.177]]}, "structure_relaxed_by_DFT": {"cell_angstrom": [[-8.52, -3.576, 0.0], [4.961, -10.727, 0.0], [0.0, 0.0, 31.677]], "elements": ["Zr", "Zr", "Zr", "Zr", "Si", "Si", "Si", "Si", "Si", "Si", "Si", "Si", "Zr", "Zr", "Zr", "Zr", "Si", "Si", "Si", "Si", "Si", "Si", "Si", "Si", "Zr", "Zr", "Zr", "Zr", "Si", "Si", "Si", "Si", "Si", "Si", "Si", "Si", "Zr", "Zr", "Zr", "Zr", "Si", "Si", "Si", "Si", "Si", "Si", "Si", "Si", "Zr", "Zr", "Zr", "Zr", "Si", "Si", "Si", "Si", "Si", "Si", "Si", "Si", "Zr", "Zr", "Zr", "Zr", "Si", "Si", "Si", "Si", "Si", "Si", "Si", "Si", "Tl", "Tl", "Tl", "Tl", "Tl", "Tl", "Tl", "Tl", "Tl", "Tl", "Tl", "Tl", "Tl", "Tl", "Tl", "Tl", "Tl", "Tl", "Tl", "Tl", "Tl", "Tl", "Tl", "Tl", "Tl", "Tl", "Tl", "Tl", "Tl", "Tl", "Tl", "Tl", "Tl", "Tl", "Tl", "Tl", "Tl", "Tl", "Tl", "Tl", "Tl", "Tl", "Tl", "Tl"], "positions_angstrom": [[-4.159, -10.356, 5.695], [-3.269, -6.781, 5.695], [-2.379, -3.205, 5.695], [3.472, -10.356, 5.695], [-0.818, -5.492, 5.5], [0.072, -1.917, 5.5], [-2.597, -12.644, 5.5], [-1.707, -9.068, 5.5], [-5.762, -8.059, 5.736], [-4.872, -4.483, 5.736], [0.978, -11.634, 5.736], [1.868, -8.059, 5.736], [0.578, -3.941, 7.399], [-7.052, -3.941, 7.399], [-1.202, -11.092, 7.399], [-0.312, -7.516, 7.399], [-2.962, -8.755, 7.464], [-2.073, -5.18, 7.464], [-1.183, -1.604, 7.464], [-3.852, -12.33, 7.464], [2.254, -6.256, 7.385], [-5.376, -6.256, 7.385], [-4.486, -2.681, 7.385], [1.364, -9.832, 7.385], [-4.187, -10.349, 9.293], [-3.298, -6.773, 9.293], [-2.408, -3.198, 9.293], [3.443, -10.349, 9.293], [-0.587, -5.549, 9.293], [0.302, -1.974, 9.293], [-2.366, -12.7, 9.293], [-1.477, -9.125, 9.293], [-5.813, -8.046, 9.293], [-4.923, -4.47, 9.293], [0.928, -11.622, 9.293], [1.818, -8.046, 9.293], [0.62, -3.951, 11.126], [-7.009, -3.951, 11.122], [-1.156, -11.104, 11.132], [-0.27, -7.536, 11.123], [-2.973, -8.753, 11.136], [-2.091, -5.179, 11.136], [-1.188, -1.599, 11.142], [-3.854, -12.332, 11.146], [2.261, -6.262, 11.092], [-5.371, -6.256, 11.096], [-4.48, -2.684, 11.101], [1.376, -9.837, 11.099], [-4.139, -10.361, 13.003], [-3.261, -6.795, 13.008], [-2.367, -3.212, 13.009], [3.497, -10.361, 13.023], [-0.611, -5.56, 12.954], [0.308, -1.967, 12.968], [-2.364, -12.709, 12.984], [-1.508, -9.119, 12.972], [-5.806, -8.056, 12.991], [-4.928, -4.481, 13.002], [0.943, -11.622, 13.002], [1.829, -8.048, 12.997], [0.58, -3.969, 14.73], [-7.024, -3.955, 14.792], [-1.158, -11.088, 14.76], [-0.282, -7.522, 14.739], [-2.814, -8.799, 14.924], [-1.905, -5.238, 14.914], [-1.016, -1.684, 14.907], [-3.662, -12.322, 14.924], [2.195, -6.247, 14.626], [-5.465, -6.256, 14.646], [-4.541, -2.658, 14.643], [1.302, -9.806, 14.653], [-6.494, -7.275, 17.449], [-12.566, -8.559, 16.888], [-9.782, -6.371, 17.564], [-5.989, -10.616, 17.304], [-3.379, -8.191, 17.646], [-9.245, -9.58, 17.598], [-5.356, -13.847, 16.817], [-2.763, -11.575, 17.638], [-8.673, -12.897, 17.485], [-2.228, -14.803, 17.954], [-8.031, -16.126, 17.426], [-7.879, -8.703, 20.48], [-5.256, -6.37, 20.306], [-11.186, -7.78, 20.338], [-7.276, -11.925, 20.365], [-4.698, -9.694, 20.44], [-10.551, -10.992, 20.552], [-6.674, -15.135, 20.344], [-4.07, -12.971, 20.391], [-9.934, -14.177, 20.567], [-3.547, -16.244, 20.543], [-0.781, -13.805, 20.552], [-6.148, -8.221, 23.312], [-12.021, -9.521, 23.312], [-9.374, -7.246, 23.312], [-5.569, -11.471, 23.312], [-2.922, -9.196, 23.312], [-8.795, -10.496, 23.312], [-4.991, -14.722, 23.312], [-2.344, -12.447, 23.312], [-8.216, -13.747, 23.312], [-1.765, -15.697, 23.312], [-7.638, -16.997, 23.312], [-8.105, -8.654, 26.07], [-5.458, -6.379, 26.07], [-11.331, -7.679, 26.07], [-7.527, -11.905, 26.07], [-4.88, -9.63, 26.07], [-10.752, -10.93, 26.07], [-6.948, -15.155, 26.07], [-4.301, -12.88, 26.07], [-10.174, -14.18, 26.07], [-3.723, -16.13, 26.07], [-1.076, -13.855, 26.07]]}, "work_of_adhesion_is_capped": "The calculated work to part is larger than the metal's own work of cohesion, so the work of adhesion is the latter. The work to part is the interface's, and a margin of under about 0.1 J/m² doesn't settle which would break first.", "run_times": ["search of a film's placings with PET-MAD (116 atoms): 46 s on 16 vCPUs (AMD EPYC).", "r²SCAN+rVV10 relaxation of a slab, 5 runs (44 to 116 atoms): 66 to 169 s each on 16 vCPUs (AMD EPYC, Intel Xeon)."]}